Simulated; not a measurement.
{"material": "LaSe on InGaP₂(110)", "family": "metallic compounds on III–V and II–VI semiconductors", "design": {"semiconductor": "InGaP2", "face": "(110)", "contact": "LaSe"}, "name": "LaSe on InGaP₂(110)", "semiconductor": "InGaP2", "semiconductor_face": "(110)", "contact": "LaSe", "contact_structure": "relaxed from COD 1539378", "contact_space_group": "Fm-3m", "spin": "none, so any magnetic order is left out", "terminating_element": null, "segregated_element": null, "method": "Periodic cells of alternating semiconductor and contact, each with two interfaces and its own orientation of the contact, which takes the strain. The learned potential PET-MAD chose each cell's endings and arrangement. Our DFT code then relaxed all but the semiconductor's middle in r²SCAN (PAW, 480 eV). A barrier joins r²SCAN's Fermi level to the bulk's HSE06 band edges through the electrostatic potential in that middle, with spin–orbit coupling in the valence edge. It and the interface energy are means of the cell's two interfaces. The interface energy is against the bulk semiconductor and the strained contact, whose strain energy is the learned potential's, at the chemical potentials given, which are in the middle of any range that is left free, and against the pure element for any added atoms. That with no reservoir has each cell at the potentials that favour it least, of those that the two crystals allow with the difference between the two mixed elements held as given. A relaxation has settled once its forces are under 0.12 eV/Å and the next step promises under 0.03 eV, or once they are under 0.35 eV/Å and two steps have gained under 0.03 eV.", "check_against_measurements": {"summary": "This method failed its comparison with measurements on such contacts. Against 47 published barriers of cleanly laid contacts on III–V crystals, nearly all pure metals and two on an antimony-covered face, it was 0.30 eV off (root mean square), and 0.19 eV too low on average. The difference between two contacts on one crystal was 0.22 eV off, which is worse than the 0.17 eV of predicting none, though the difference between two semiconductors under one metal did beat that. These compounds, the ordered alloys and interface energies are unchecked. So these values are this method's, and aren't known to be a real contact's.", "properties": {}}, "notes": ["every interface is clean and at 0 K; the search lets the outer 3 to 4 Å of each crystal mix, which for a reactive metal can take up most or all of the contact, as that may be only 11 Å thick", "the search is short and can miss the lowest arrangement, and the barriers have no image lowering or band bending", "the k-mesh is shifted to leave out the zone's centre, so states at a band's very edge aren't sampled; a negative barrier means that the Fermi level lies in the band, and its size is rough", "VASP supplied the band edges' small steps from the k-mesh to the true extrema, and the spin–orbit shift", "the two mixed elements' chemical potentials differ as the energies of formation of InP and GaP do, or as nearly as the contact allows", "InGaP₂ is an ordered crystal, which stands for the alloy with equal parts"], "caution": "Some of these results are doubtful; see the notes after them.", "electron_barrier_eV": 1.07, "hole_barrier_eV": 0.67, "hse06_band_gap_eV": 1.73, "interface_energy_J_per_m2": 0.28, "interface_energy_with_no_reservoir_J_per_m2": 0.48, "values_are": "means over the cells", "cells_without_a_result": 0, "barrier_standard_error_eV": 0.33, "barrier_standard_error_is": "from these cells' scatter", "chemical_potentials_against_the_elements_eV": {"In": -0.35, "Ga": -0.64, "P": -0.35, "La": -2.26, "Se": -2.26}, "cells": [{"contact_face": "(100)", "contact_strains_percent": [3.6, -1.4], "area_angstrom2": 114.3, "formula": "Ga30In32La29P65Se30", "electron_barrier_eV": 0.73, "hole_barrier_eV": 1.0, "interface_energy_J_per_m2": 0.42, "rough_electron_barriers_at_the_semiconductors_upper_and_lower_faces_from_the_field_in_its_middle_eV": [0.67, 0.79], "k_mesh": [4, 2, 1], "largest_force_eV_per_angstrom": 0.048, "relaxation_settled": true, "thickest_mixed_layer_angstrom": 0.0, "contact_atoms": 59, "contact_atoms_over_3.6_angstrom_from_the_semiconductors": 39, "structure_from_the_learned_potential": {"lattice_angstrom": [[-8.004, 5.714, 0.0], [-4.002, -11.427, 0.0], [0.025, 0.882, 42.026]], "species": ["Se", "Se", "Se", "Se", "Se", "Se", "La", "La", "La", "La", "La", "La", "P", "P", "P", "In", "P", "P", "In", "In", "P", "P", "P", "P", "Ga", "P", "Ga", "Ga", "Ga", "Ga", "In", "In", "In", "In", "In", "P", "P", "P", "P", "P", "Ga", "P", "Ga", "P", "Ga", "P", "Ga", "P", "Ga", "P", "P", "In", "P", "In", "P", "In", "P", "In", "P", "In", "Ga", "P", "Ga", "P", "Ga", "P", "Ga", "P", "Ga", "P", "P", "In", "P", "In", "P", "In", "P", "In", "P", "In", "Ga", "P", "Ga", "P", "Ga", "P", "Ga", "P", "Ga", "P", "P", "In", "P", "In", "P", "In", "P", "In", "P", "In", "Ga", "P", "Ga", "P", "Ga", "P", "Ga", "P", "Ga", "P", "P", "P", "P", "P", "P", "In", "In", "In", "In", "In", "Ga", "Ga", "P", "P", "Ga", "Ga", "Ga", "P", "P", "P", "In", "In", "In", "P", "P", "P", "P", "P", "In", "La", "La", "La", "La", "La", "Se", "Se", "Se", "Se", "Se", "Se", "La", "La", "La", "La", "La", "La", "Se", "Se", "Se", "Se", "Se", "Se", "La", "La", "La", "La", "La", "La", "Se", "Se", "Se", "Se", "Se", "Se", "La", "La", "La", "La", "La", "La", "Se", "Se", "Se", "Se", "Se", "Se"], "cartesian_positions_angstrom": [[-9.417, -6.646, -15.08], [-3.208, -8.436, -15.01], [-6.953, -0.728, -15.03], [-3.13, 1.282, -15.023], [-1.246, -2.814, -14.873], [-4.93, -4.483, -14.943], [-4.092, -1.513, -14.869], [-6.13, -7.249, -14.561], [-0.173, 0.191, -14.525], [-9.968, -0.123, -14.191], [-5.751, 2.601, -12.998], [-6.595, -3.488, -12.568], [-7.742, -6.919, -12.099], [-4.067, -6.774, -12.052], [-8.126, -1.125, -12.046], [-5.82, -8.824, -11.945], [-4.339, -1.434, -12.015], [-7.817, 4.481, -11.977], [-2.021, -2.389, -11.784], [-10.12, -2.506, -11.5], [-6.0, 1.405, -10.235], [-2.008, -4.318, -10.097], [-9.939, -4.481, -10.001], [-6.019, -4.332, -9.96], [-4.047, -5.611, -9.978], [-2.009, 1.17, -9.917], [-7.987, 0.086, -9.998], [-4.14, -0.052, -10.008], [-7.858, -5.827, -9.98], [-7.959, 5.649, -9.926], [-5.992, 2.776, -8.087], [-5.992, -8.569, -8.01], [-9.977, -2.848, -7.988], [-2.011, -2.841, -8.006], [-6.027, -2.811, -7.968], [-3.985, -7.004, -8.027], [-8.013, -1.247, -8.01], [-8.019, -7.061, -7.978], [-4.017, -1.299, -7.986], [-7.965, 4.362, -7.953], [-8.004, -5.714, -6.003], [-6.003, 1.308, -6.003], [-8.004, 0.0, -6.003], [-10.005, -4.406, -6.003], [-4.002, -5.714, -6.003], [-2.001, 1.308, -6.003], [-4.002, 0.0, -6.003], [-6.003, -4.406, -6.003], [0.0, 0.0, -6.003], [-2.001, -4.406, -6.003], [-8.004, -7.021, -4.002], [-6.003, 2.857, -4.002], [-8.004, -1.308, -4.002], [-10.005, -2.857, -4.002], [-4.002, -7.021, -4.002], [-6.003, -8.57, -4.002], [-4.002, -1.308, -4.002], [-6.003, -2.857, -4.002], [-8.004, 4.406, -4.002], [-2.001, -2.857, -4.002], [-8.004, -5.714, -2.001], [-6.003, 1.308, -2.001], [-8.004, 0.0, -2.001], [-10.005, -4.406, -2.001], [-4.002, -5.714, -2.001], [-2.001, 1.308, -2.001], [-4.002, 0.0, -2.001], [-6.003, -4.406, -2.001], [0.0, 0.0, -2.001], [-2.001, -4.406, -2.001], [-8.004, -7.021, 0.0], [-6.003, 2.857, 0.0], [-8.004, -1.308, 0.0], [-10.005, -2.857, 0.0], [-4.002, -7.021, 0.0], [-6.003, -8.57, 0.0], [-4.002, -1.308, 0.0], [-6.003, -2.857, 0.0], [-8.004, 4.406, 0.0], [-2.001, -2.857, 0.0], [-8.004, -5.714, 2.001], [-6.003, 1.308, 2.001], [-8.004, 0.0, 2.001], [-10.005, -4.406, 2.001], [-4.002, -5.714, 2.001], [-2.001, 1.308, 2.001], [-4.002, 0.0, 2.001], [-6.003, -4.406, 2.001], [0.0, 0.0, 2.001], [-2.001, -4.406, 2.001], [-8.004, -7.021, 4.002], [-6.003, 2.857, 4.002], [-8.004, -1.308, 4.002], [-10.005, -2.857, 4.002], [-4.002, -7.021, 4.002], [-6.003, -8.57, 4.002], [-4.002, -1.308, 4.002], [-6.003, -2.857, 4.002], [-8.004, 4.406, 4.002], [-2.001, -2.857, 4.002], [-8.004, -5.714, 6.003], [-6.003, 1.308, 6.003], [-8.004, 0.0, 6.003], [-10.005, -4.406, 6.003], [-4.002, -5.714, 6.003], [-2.001, 1.308, 6.003], [-4.002, 0.0, 6.003], [-6.003, -4.406, 6.003], [0.0, 0.0, 6.003], [-2.001, -4.406, 6.003], [-8.002, 4.335, 7.946], [-4.024, -1.324, 7.978], [-3.993, -6.991, 7.992], [-8.031, -7.038, 7.997], [-7.986, -1.249, 8.025], [-6.004, -8.541, 7.954], [-9.978, -2.795, 7.962], [-6.028, -2.856, 7.996], [-2.02, -2.896, 8.041], [-6.008, 2.77, 8.12], [-7.91, 5.673, 9.873], [-4.117, 0.052, 9.907], [-2.006, 1.174, 9.866], [-10.005, -4.391, 9.887], [-8.046, -5.724, 9.986], [-4.021, -5.758, 10.036], [-7.958, 0.015, 10.067], [-6.009, -4.435, 10.012], [-1.989, -4.416, 10.146], [-6.026, 1.416, 10.322], [-6.085, -8.39, 11.434], [-6.03, -2.659, 11.767], [-1.814, -2.444, 11.744], [-3.992, -1.198, 11.947], [-8.186, -1.406, 12.014], [-4.07, -7.033, 12.024], [-7.81, 4.707, 12.029], [-7.989, -6.93, 12.037], [-10.174, -3.15, 12.077], [-5.988, 2.782, 13.168], [-6.074, -6.517, 14.313], [-3.934, -10.563, 14.513], [-8.329, -2.423, 14.701], [-3.992, -0.934, 14.831], [-2.942, 1.958, 14.804], [-5.468, -3.608, 14.855], [-6.739, 0.282, 15.015], [-9.096, -5.594, 15.079], [-1.134, -1.869, 15.082], [-3.277, -7.654, 15.221], [-1.082, -1.834, 17.983], [-7.1, 0.183, 17.921], [-5.131, -3.7, 17.939], [-3.156, -7.486, 18.063], [-9.116, -5.581, 17.983], [-3.101, 2.04, 17.911], [-8.134, -2.679, 17.908], [-6.138, -6.534, 17.877], [-4.121, -10.388, 17.937], [-6.076, 2.999, 17.977], [-4.089, -0.84, 17.946], [-2.128, -4.65, 18.047], [-2.14, -4.646, 21.101], [-8.105, -2.73, 20.982], [-6.107, -6.534, 21.016], [-4.135, -10.357, 21.04], [-6.083, 2.981, 21.009], [-4.088, -0.831, 21.004], [-9.122, -5.581, 21.037], [-3.102, 2.034, 20.962], [-1.102, -1.796, 21.072], [-7.107, 0.129, 21.009], [-5.12, -3.676, 20.997], [-3.119, -7.505, 21.082], [-3.092, -7.51, 24.092], [-9.143, -5.588, 24.094], [-3.114, 2.075, 24.01], [-1.082, -1.819, 24.128], [-7.108, 0.114, 24.098], [-5.099, -3.659, 24.048], [-6.117, 2.97, 24.028], [-4.079, -0.808, 24.057], [-2.093, -4.664, 24.227], [-8.097, -2.746, 24.036], [-6.114, -6.497, 24.157], [-4.147, -10.361, 24.171]]}, "structure_relaxed_in_r2scan": {"lattice_angstrom": [[-8.004, 5.714, 0.0], [-4.002, -11.427, 0.0], [0.039, 0.859, 42.027]], "species": ["Se", "Se", "Se", "Se", "Se", "Se", "La", "La", "La", "La", "La", "La", "P", "P", "P", "In", "P", "P", "In", "In", "P", "P", "P", "P", "Ga", "P", "Ga", "Ga", "Ga", "Ga", "In", "In", "In", "In", "In", "P", "P", "P", "P", "P", "Ga", "P", "Ga", "P", "Ga", "P", "Ga", "P", "Ga", "P", "P", "In", "P", "In", "P", "In", "P", "In", "P", "In", "Ga", "P", "Ga", "P", "Ga", "P", "Ga", "P", "Ga", "P", "P", "In", "P", "In", "P", "In", "P", "In", "P", "In", "Ga", "P", "Ga", "P", "Ga", "P", "Ga", "P", "Ga", "P", "P", "In", "P", "In", "P", "In", "P", "In", "P", "In", "Ga", "P", "Ga", "P", "Ga", "P", "Ga", "P", "Ga", "P", "P", "P", "P", "P", "P", "In", "In", "In", "In", "In", "Ga", "Ga", "P", "P", "Ga", "Ga", "Ga", "P", "P", "P", "In", "In", "In", "P", "P", "P", "P", "P", "In", "La", "La", "La", "La", "La", "Se", "Se", "Se", "Se", "Se", "Se", "La", "La", "La", "La", "La", "La", "Se", "Se", "Se", "Se", "Se", "Se", "La", "La", "La", "La", "La", "La", "Se", "Se", "Se", "Se", "Se", "Se", "La", "La", "La", "La", "La", "La", "Se", "Se", "Se", "Se", "Se", "Se"], "cartesian_positions_angstrom": [[-9.388, -6.542, -15.017], [-3.204, -8.393, -15.005], [-6.953, -0.676, -15.02], [-3.15, 1.284, -15.039], [-1.272, -2.768, -14.843], [-4.927, -4.466, -14.946], [-4.114, -1.497, -14.874], [-6.165, -7.249, -14.527], [-0.202, 0.26, -14.486], [-9.962, -0.1, -14.234], [-5.847, 2.63, -12.993], [-6.589, -3.396, -12.558], [-7.704, -7.074, -12.046], [-4.039, -6.72, -12.089], [-8.156, -1.099, -12.036], [-5.688, -8.93, -12.012], [-4.324, -1.43, -12.012], [-7.853, 4.494, -11.949], [-2.025, -2.427, -11.774], [-10.149, -2.501, -11.498], [-6.011, 1.393, -10.232], [-2.008, -4.325, -10.059], [-9.939, -4.497, -10.022], [-6.016, -4.361, -9.984], [-4.036, -5.631, -9.993], [-2.012, 1.165, -9.924], [-7.994, 0.082, -9.98], [-4.135, -0.052, -10.023], [-7.852, -5.87, -10.009], [-7.97, 5.652, -9.914], [-5.986, 2.771, -8.091], [-5.996, -8.582, -8.019], [-9.98, -2.864, -8.004], [-2.008, -2.83, -7.994], [-6.028, -2.831, -7.989], [-3.987, -7.018, -8.026], [-8.015, -1.265, -8.003], [-8.016, -7.064, -7.975], [-4.023, -1.301, -7.99], [-7.959, 4.358, -7.944], [-8.004, -5.714, -6.003], [-6.003, 1.308, -6.003], [-8.004, 0.0, -6.003], [-10.005, -4.406, -6.003], [-4.002, -5.714, -6.003], [-2.001, 1.308, -6.003], [-4.002, 0.0, -6.003], [-6.003, -4.406, -6.003], [0.0, 0.0, -6.003], [-2.001, -4.406, -6.003], [-8.004, -7.021, -4.002], [-6.003, 2.857, -4.002], [-8.004, -1.308, -4.002], [-10.005, -2.857, -4.002], [-4.002, -7.021, -4.002], [-6.003, -8.57, -4.002], [-4.002, -1.308, -4.002], [-6.003, -2.857, -4.002], [-8.004, 4.406, -4.002], [-2.001, -2.857, -4.002], [-8.004, -5.714, -2.001], [-6.003, 1.308, -2.001], [-8.004, 0.0, -2.001], [-10.005, -4.406, -2.001], [-4.002, -5.714, -2.001], [-2.001, 1.308, -2.001], [-4.002, 0.0, -2.001], [-6.003, -4.406, -2.001], [0.0, 0.0, -2.001], [-2.001, -4.406, -2.001], [-8.004, -7.021, 0.0], [-6.003, 2.857, 0.0], [-8.004, -1.308, 0.0], [-10.005, -2.857, 0.0], [-4.002, -7.021, 0.0], [-6.003, -8.57, 0.0], [-4.002, -1.308, 0.0], [-6.003, -2.857, 0.0], [-8.004, 4.406, 0.0], [-2.001, -2.857, 0.0], [-8.004, -5.714, 2.001], [-6.003, 1.308, 2.001], [-8.004, 0.0, 2.001], [-10.005, -4.406, 2.001], [-4.002, -5.714, 2.001], [-2.001, 1.308, 2.001], [-4.002, 0.0, 2.001], [-6.003, -4.406, 2.001], [0.0, 0.0, 2.001], [-2.001, -4.406, 2.001], [-8.004, -7.021, 4.002], [-6.003, 2.857, 4.002], [-8.004, -1.308, 4.002], [-10.005, -2.857, 4.002], [-4.002, -7.021, 4.002], [-6.003, -8.57, 4.002], [-4.002, -1.308, 4.002], [-6.003, -2.857, 4.002], [-8.004, 4.406, 4.002], [-2.001, -2.857, 4.002], [-8.004, -5.714, 6.003], [-6.003, 1.308, 6.003], [-8.004, 0.0, 6.003], [-10.005, -4.406, 6.003], [-4.002, -5.714, 6.003], [-2.001, 1.308, 6.003], [-4.002, 0.0, 6.003], [-6.003, -4.406, 6.003], [0.0, 0.0, 6.003], [-2.001, -4.406, 6.003], [-8.003, 4.336, 7.955], [-4.017, -1.329, 7.979], [-3.99, -6.992, 7.998], [-8.021, -7.037, 7.999], [-7.996, -1.253, 8.02], [-5.994, -8.546, 7.956], [-9.98, -2.808, 7.97], [-6.032, -2.851, 8.0], [-2.016, -2.909, 8.057], [-6.003, 2.781, 8.105], [-7.874, 5.662, 9.895], [-4.1, 0.052, 9.904], [-1.983, 1.167, 9.873], [-9.988, -4.38, 9.91], [-8.035, -5.718, 9.992], [-4.029, -5.754, 10.046], [-7.973, -0.02, 10.084], [-6.006, -4.423, 10.014], [-1.996, -4.416, 10.167], [-6.031, 1.392, 10.271], [-6.086, -8.366, 11.404], [-6.018, -2.674, 11.805], [-1.826, -2.444, 11.789], [-4.002, -1.16, 11.953], [-8.194, -1.428, 12.01], [-4.094, -7.0, 12.039], [-7.793, 4.695, 12.033], [-7.996, -6.922, 12.036], [-10.218, -3.153, 12.119], [-5.967, 2.681, 13.027], [-6.08, -6.515, 14.334], [-3.9, -10.566, 14.497], [-8.371, -2.413, 14.708], [-4.002, -0.916, 14.832], [-2.951, 1.962, 14.778], [-5.497, -3.584, 14.794], [-6.747, 0.276, 15.012], [-9.042, -5.535, 15.082], [-1.182, -1.864, 15.065], [-3.313, -7.632, 15.219], [-1.081, -1.825, 17.991], [-7.114, 0.206, 17.928], [-5.14, -3.695, 17.949], [-3.158, -7.481, 18.069], [-9.126, -5.566, 17.991], [-3.106, 2.049, 17.904], [-8.132, -2.667, 17.883], [-6.144, -6.526, 17.847], [-4.127, -10.379, 17.903], [-6.076, 3.015, 17.95], [-4.101, -0.834, 17.92], [-2.145, -4.639, 18.017], [-2.111, -4.638, 21.091], [-8.128, -2.72, 21.006], [-6.115, -6.526, 21.014], [-4.104, -10.35, 21.052], [-6.116, 2.992, 21.018], [-4.101, -0.825, 21.003], [-9.115, -5.582, 21.052], [-3.11, 2.042, 20.95], [-1.099, -1.781, 21.066], [-7.116, 0.135, 20.999], [-5.12, -3.674, 20.991], [-3.118, -7.49, 21.085], [-3.069, -7.51, 24.086], [-9.156, -5.582, 24.125], [-3.122, 2.084, 24.001], [-1.072, -1.821, 24.113], [-7.106, 0.121, 24.083], [-5.104, -3.657, 24.039], [-6.11, 2.977, 24.064], [-4.079, -0.801, 24.072], [-2.092, -4.657, 24.262], [-8.089, -2.744, 24.072], [-6.114, -6.494, 24.179], [-4.147, -10.356, 24.22]]}}, {"contact_face": "(100)", "contact_strains_percent": [-1.7, -6.4], "area_angstrom2": 68.6, "formula": "Ga19In19La20P42Se20", "electron_barrier_eV": 1.4, "hole_barrier_eV": 0.33, "interface_energy_J_per_m2": 0.15, "rough_electron_barriers_at_the_semiconductors_upper_and_lower_faces_from_the_field_in_its_middle_eV": [1.34, 1.46], "k_mesh": [6, 2, 1], "largest_force_eV_per_angstrom": 0.093, "relaxation_settled": true, "thickest_mixed_layer_angstrom": 0.0, "contact_atoms": 40, "contact_atoms_over_3.6_angstrom_from_the_semiconductors": 25, "structure_from_the_learned_potential": {"lattice_angstrom": [[0.0, 5.714, 0.0], [-12.006, 0.0, 0.0], [-2.865, -0.28, 44.3]], "species": ["Se", "Se", "Se", "Se", "La", "La", "La", "La", "P", "P", "P", "In", "P", "P", "Ga", "P", "Ga", "Ga", "In", "In", "In", "P", "P", "P", "Ga", "P", "Ga", "P", "Ga", "P", "P", "In", "P", "In", "P", "In", "Ga", "P", "Ga", "P", "Ga", "P", "P", "In", "P", "In", "P", "In", "Ga", "P", "Ga", "P", "Ga", "P", "P", "In", "P", "In", "P", "In", "Ga", "P", "Ga", "P", "Ga", "P", "P", "P", "P", "In", "In", "In", "Ga", "Ga", "P", "Ga", "P", "P", "P", "In", "In", "P", "P", "In", "Ga", "P", "P", "P", "La", "La", "La", "La", "Se", "Se", "Se", "Se", "La", "La", "La", "La", "Se", "Se", "Se", "Se", "La", "La", "La", "La", "Se", "Se", "Se", "Se", "La", "La", "La", "La", "Se", "Se", "Se", "Se"], "cartesian_positions_angstrom": [[-8.005, 2.443, -15.06], [-10.957, 5.534, -14.88], [-5.107, 5.44, -14.934], [-2.226, 2.438, -14.712], [-8.023, 5.3, -14.803], [-2.011, 5.282, -14.081], [-5.69, 2.606, -12.913], [-10.221, 2.598, -12.817], [-7.984, 4.354, -12.106], [-0.068, 4.556, -11.933], [-3.946, 4.603, -11.928], [-2.021, 3.126, -11.402], [-6.021, 1.385, -10.19], [-9.97, 1.355, -10.155], [-7.983, 5.682, -10.107], [-1.999, 1.226, -9.851], [-4.102, 5.751, -9.88], [-11.911, 5.734, -9.894], [-6.052, 2.81, -8.088], [-9.949, 2.816, -8.08], [-1.998, 2.914, -7.938], [-7.997, 4.432, -8.031], [-4.046, 4.387, -7.945], [-11.958, 4.387, -7.946], [-8.004, 0.0, -6.003], [-10.005, 1.308, -6.003], [-4.002, 0.0, -6.003], [-6.003, 1.308, -6.003], [0.0, 0.0, -6.003], [-2.001, 1.308, -6.003], [-8.004, 4.406, -4.002], [-10.005, 2.857, -4.002], [-4.002, 4.406, -4.002], [-6.003, 2.857, -4.002], [0.0, 4.406, -4.002], [-2.001, 2.857, -4.002], [-8.004, 0.0, -2.001], [-10.005, 1.308, -2.001], [-4.002, 0.0, -2.001], [-6.003, 1.308, -2.001], [0.0, 0.0, -2.001], [-2.001, 1.308, -2.001], [-8.004, 4.406, 0.0], [-10.005, 2.857, 0.0], [-4.002, 4.406, 0.0], [-6.003, 2.857, 0.0], [0.0, 4.406, 0.0], [-2.001, 2.857, 0.0], [-8.004, 0.0, 2.001], [-10.005, 1.308, 2.001], [-4.002, 0.0, 2.001], [-6.003, 1.308, 2.001], [0.0, 0.0, 2.001], [-2.001, 1.308, 2.001], [-8.004, 4.406, 4.002], [-10.005, 2.857, 4.002], [-4.002, 4.406, 4.002], [-6.003, 2.857, 4.002], [0.0, 4.406, 4.002], [-2.001, 2.857, 4.002], [-8.004, 0.0, 6.003], [-10.005, 1.308, 6.003], [-4.002, 0.0, 6.003], [-6.003, 1.308, 6.003], [0.0, 0.0, 6.003], [-2.001, 1.308, 6.003], [-8.007, 4.383, 7.947], [-0.026, 4.413, 8.007], [-3.985, 4.418, 8.019], [-10.039, 2.866, 8.002], [-5.974, 2.864, 8.001], [-2.009, 2.824, 8.053], [-8.013, 5.74, 9.881], [-0.033, 5.681, 10.044], [-10.034, 1.295, 9.98], [-3.985, 5.677, 10.074], [-5.988, 1.293, 9.979], [-2.01, 1.309, 10.092], [-8.008, 4.365, 11.799], [-10.087, 2.891, 11.953], [-5.922, 2.903, 11.936], [-0.044, 4.446, 12.08], [-3.988, 4.475, 12.136], [-2.031, 2.834, 12.146], [-8.003, 0.389, 13.304], [-6.183, 1.539, 14.068], [-9.827, 1.51, 14.083], [-2.032, 1.466, 14.319], [-11.829, 5.362, 14.876], [-4.3, 5.355, 15.014], [-7.977, 2.145, 16.31], [-1.964, 2.264, 17.028], [-1.97, 5.106, 17.18], [-7.679, 5.02, 16.972], [-4.885, 2.271, 17.094], [-11.03, 2.319, 17.037], [-7.91, 5.057, 19.903], [-4.931, 2.218, 20.03], [-1.924, 5.082, 20.236], [-10.934, 2.223, 19.971], [-4.932, 5.076, 20.342], [-1.932, 2.224, 20.174], [-10.909, 5.081, 20.193], [-7.933, 2.2, 20.002], [-7.919, 2.206, 23.132], [-4.914, 5.068, 23.376], [-1.915, 2.216, 23.234], [-10.92, 5.069, 23.249], [-4.924, 2.211, 23.323], [-1.919, 5.074, 23.344], [-10.917, 2.213, 23.127], [-7.912, 5.064, 23.188], [-7.91, 5.065, 26.442], [-4.923, 2.199, 26.602], [-1.907, 5.077, 26.494], [-10.915, 2.196, 26.219], [-4.907, 5.054, 26.527], [-1.93, 2.223, 26.292], [-10.91, 5.051, 26.33], [-7.9, 2.21, 26.173]]}, "structure_relaxed_in_r2scan": {"lattice_angstrom": [[0.0, 5.714, 0.0], [-12.006, 0.0, 0.0], [-2.865, -0.273, 44.282]], "species": ["Se", "Se", "Se", "Se", "La", "La", "La", "La", "P", "P", "P", "In", "P", "P", "Ga", "P", "Ga", "Ga", "In", "In", "In", "P", "P", "P", "Ga", "P", "Ga", "P", "Ga", "P", "P", "In", "P", "In", "P", "In", "Ga", "P", "Ga", "P", "Ga", "P", "P", "In", "P", "In", "P", "In", "Ga", "P", "Ga", "P", "Ga", "P", "P", "In", "P", "In", "P", "In", "Ga", "P", "Ga", "P", "Ga", "P", "P", "P", "P", "In", "In", "In", "Ga", "Ga", "P", "Ga", "P", "P", "P", "In", "In", "P", "P", "In", "Ga", "P", "P", "P", "La", "La", "La", "La", "Se", "Se", "Se", "Se", "La", "La", "La", "La", "Se", "Se", "Se", "Se", "La", "La", "La", "La", "Se", "Se", "Se", "Se", "La", "La", "La", "La", "Se", "Se", "Se", "Se"], "cartesian_positions_angstrom": [[-8.008, 2.432, -15.047], [-10.972, 5.552, -14.938], [-5.103, 5.466, -14.983], [-2.184, 2.438, -14.729], [-8.037, 5.284, -14.766], [-2.028, 5.29, -14.099], [-5.685, 2.596, -12.861], [-10.266, 2.584, -12.785], [-7.984, 4.299, -12.08], [-0.079, 4.585, -11.943], [-3.942, 4.61, -11.93], [-2.015, 3.135, -11.383], [-6.031, 1.369, -10.188], [-9.976, 1.34, -10.158], [-7.992, 5.663, -10.096], [-2.006, 1.226, -9.856], [-4.106, 5.749, -9.872], [-11.918, 5.732, -9.883], [-6.052, 2.806, -8.081], [-9.954, 2.811, -8.074], [-2.002, 2.909, -7.931], [-8.001, 4.422, -8.03], [-4.048, 4.38, -7.953], [-11.962, 4.378, -7.953], [-8.004, 0.0, -6.003], [-10.005, 1.308, -6.003], [-4.002, 0.0, -6.003], [-6.003, 1.308, -6.003], [0.0, 0.0, -6.003], [-2.001, 1.308, -6.003], [-8.004, 4.406, -4.002], [-10.005, 2.857, -4.002], [-4.002, 4.406, -4.002], [-6.003, 2.857, -4.002], [0.0, 4.406, -4.002], [-2.001, 2.857, -4.002], [-8.004, 0.0, -2.001], [-10.005, 1.308, -2.001], [-4.002, 0.0, -2.001], [-6.003, 1.308, -2.001], [0.0, 0.0, -2.001], [-2.001, 1.308, -2.001], [-8.004, 4.406, 0.0], [-10.005, 2.857, 0.0], [-4.002, 4.406, 0.0], [-6.003, 2.857, 0.0], [0.0, 4.406, 0.0], [-2.001, 2.857, 0.0], [-8.004, 0.0, 2.001], [-10.005, 1.308, 2.001], [-4.002, 0.0, 2.001], [-6.003, 1.308, 2.001], [0.0, 0.0, 2.001], [-2.001, 1.308, 2.001], [-8.004, 4.406, 4.002], [-10.005, 2.857, 4.002], [-4.002, 4.406, 4.002], [-6.003, 2.857, 4.002], [0.0, 4.406, 4.002], [-2.001, 2.857, 4.002], [-8.004, 0.0, 6.003], [-10.005, 1.308, 6.003], [-4.002, 0.0, 6.003], [-6.003, 1.308, 6.003], [0.0, 0.0, 6.003], [-2.001, 1.308, 6.003], [-8.004, 4.378, 7.953], [-0.024, 4.411, 8.016], [-3.98, 4.413, 8.022], [-10.038, 2.863, 7.997], [-5.97, 2.862, 7.997], [-2.004, 2.826, 8.044], [-8.005, 5.742, 9.875], [-0.028, 5.678, 10.044], [-10.029, 1.29, 9.986], [-3.975, 5.676, 10.057], [-5.978, 1.289, 9.985], [-2.003, 1.311, 10.093], [-7.998, 4.368, 11.804], [-10.078, 2.895, 11.939], [-5.914, 2.907, 11.925], [-0.031, 4.453, 12.098], [-3.97, 4.475, 12.129], [-2.01, 2.822, 12.159], [-7.985, 0.406, 13.288], [-6.176, 1.564, 14.078], [-9.791, 1.548, 14.092], [-2.013, 1.389, 14.301], [-11.746, 5.359, 14.878], [-4.289, 5.358, 14.949], [-7.965, 2.158, 16.334], [-1.955, 2.244, 16.99], [-1.981, 5.09, 17.201], [-7.821, 5.024, 16.984], [-4.896, 2.279, 17.149], [-11.026, 2.331, 17.095], [-7.915, 5.06, 19.886], [-4.92, 2.214, 20.063], [-1.918, 5.073, 20.273], [-10.939, 2.222, 20.028], [-4.931, 5.072, 20.255], [-1.931, 2.214, 20.133], [-10.915, 5.08, 20.132], [-7.926, 2.202, 19.985], [-7.944, 2.208, 23.182], [-4.898, 5.065, 23.31], [-1.903, 2.213, 23.258], [-10.941, 5.064, 23.222], [-4.933, 2.209, 23.338], [-1.924, 5.069, 23.33], [-10.918, 2.208, 23.126], [-7.909, 5.064, 23.151], [-7.93, 5.07, 26.398], [-4.927, 2.205, 26.604], [-1.903, 5.086, 26.429], [-10.928, 2.194, 26.188], [-4.92, 5.061, 26.515], [-1.934, 2.23, 26.345], [-10.916, 5.049, 26.349], [-7.91, 2.213, 26.233]]}}], "notes_on_the_results": {"notes": ["in cell 2 the two interfaces together are rich in the semiconductor's anions, as the search could choose among a face's endings and add atoms; a real contact with fewer to draw on could have another barrier", "the search could add or remove atoms at the chemical potentials given, as if from a reservoir, and the interface energy includes what that gained; had the two crystals been their only source, with pure elements left over or the alloy's proportions shifted, the same cells would give 0.48 J/m², or less if those elements reacted in turn"]}, "run_times": ["structure search with the learned potential PET-MAD, 2 runs (120 to 186 atoms): 389 to 450 s each on 16 vCPUs (AMD EPYC, Intel Xeon).", "r²SCAN relaxation in our DFT code (186 atoms): 290 s on 60 vCPUs (Intel Xeon).", "r²SCAN single point in our DFT code (186 atoms): 395 s on 60 vCPUs (AMD EPYC).", "r²SCAN relaxation in our DFT code (120 atoms): 197 s on 16 vCPUs (AMD EPYC).", "r²SCAN single point in our DFT code (120 atoms): 162 s on 16 vCPUs (AMD EPYC)."]}